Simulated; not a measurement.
{"formula": "CuCoAlO4", "space_group": "P4_122", "property": "magnetic ordering temperature, exchange couplings and magnons", "method": {"name": "r²SCAN linear response, with a classical Monte Carlo", "program": "The DFT code and UppASD 6.0.2"}, "notes": ["These values belong to the calculated collinear order, which may well not be the real one, and another order would have others.", "The spins are turned slightly, with all the electrons free to relax, and the energy is mapped on E = −Σ J e·e over pairs of unit vectors, so a positive J favours parallel spins.", "The response leaves out the U with which the crystal was relaxed.", "The model leaves out anisotropy, which can hold a collinear order against a small gain.", "The Curie–Weiss temperature is much rougher than an ordering temperature, and can have the wrong sign where couplings compete.", "A coupling's neighbours are the number of such pairs that an atom of its first site has, on average.", "An element's sites are numbered as they come in the structure.", "The remaining notes are on the crystal's structure and ground state.", "In our tests on ten oxides and oxychlorides of divalent Cu, the gap in r²SCAN with a U missed measured ones by 0.4 eV on average, and was from 1.0 too narrow to 0.4 too wide.", "r²SCAN+U can choose the wrong magnetic order, or give one to a crystal that really has none.", "Where Cu is beyond divalent, the gap and the moments can be false: r²SCAN with a U gave both to LaCuO₃, whose films are paramagnetic metals (Wang et al., arXiv:2504.07369, 2025)."], "caution": "Some of these results are doubtful; see the notes after them.", "values": {"neel_temperature_K": null, "mean_field_temperature_K": null, "curie_weiss_temperature_K": 18, "model_keeps_the_order": false, "magnon_bandwidth_meV": null, "mean_spins_with_what_they_induce_μB": {"Cu": 1.74, "Co": 2.92}, "chief_couplings": [{"pair": "Cu–Cu", "distance_Å": 2.92, "neighbours": 2, "spins": "parallel", "J_meV": 18.8}, {"pair": "Cu–Cu", "distance_Å": 5.79, "neighbours": 4, "spins": "half opposed", "J_meV": {"from": -7.7, "to": -3.1}}, {"pair": "Cu–Cu", "distance_Å": 6.47, "neighbours": 2, "spins": "parallel", "J_meV": 2.3}, {"pair": "Cu–Co", "distance_Å": 3.38, "neighbours": 2, "spins": "half opposed", "J_meV": 4.8}, {"pair": "Cu–Co", "distance_Å": 3.38, "neighbours": 1, "spins": "opposed", "J_meV": -3.4}, {"pair": "Cu–Co", "distance_Å": 3.38, "neighbours": 1, "spins": "opposed", "J_meV": 1.8}, {"pair": "Cu–Co", "distance_Å": 3.41, "neighbours": 1, "spins": "opposed", "J_meV": 1.2}, {"pair": "Cu–Co", "distance_Å": 3.41, "neighbours": 1, "spins": "opposed", "J_meV": 0.6}, {"pair": "Co–Co", "distance_Å": 3.53, "neighbours": 2, "spins": "parallel", "J_meV": -2.5}, {"pair": "Co–Co", "distance_Å": 3.56, "neighbours": 1, "spins": "parallel", "J_meV": -3.0}, {"pair": "Co–Co", "distance_Å": 3.56, "neighbours": 1, "spins": "opposed", "J_meV": -2.0}]}, "structure": {"cell": {"a": 5.794, "c": 8.164}, "sites": [["Cu", "4a", 0, 0.2548, 0], ["Co", "4c", 0.2485, 0.2485, 0.375], ["Al", "4b", 0.5, 0.2546, 0], ["O", "8d", 0.0303, 0.2607, 0.7568], ["O", "8d", 0.261, 0.4802, 0.983]], "relaxed_in": "r²SCAN+U (U = 3 eV on Cu and 2.3 eV on Co)", "starting_structure": "a calculated one from the Open Quantum Materials Database"}, "ground_state": {"method": "r²SCAN+U", "program": "dft", "energy_above_hull_meV_per_atom": 52, "magnetic_order": "antiferromagnetic", "kind_of_order_is_decided_in_this_method": false}, "notes_on_the_results": {"notes": ["In this calculation it is an insulator, with a gap of 0.35 eV. That is judged on a k-mesh, between whose points so narrow a gap may close. The moments on O1 (0.18 μB) and O2 (0.20 μB) count as induced, and not as spins. Induced moments are by Hirshfeld's partitioning.", "All of one atom's couplings add up to: Cu +42.6, Co −2.75 meV. In such a sum each counts as positive where it favours this order. The model fades them out between 7 and 14 Å, and each sum is of the faded ones, though the chief couplings are given whole. Pairs that the crystal's symmetry relates have different couplings in this order, which no Heisenberg model on a rigid lattice would give. The couplings are therefore averaged, and then add up to: Cu +32.4, Co −9.60 meV. In the model, parallel spins lie 2.2 meV per spin below this order, with the structure held.", "Cooled in UppASD, the model ends in another collinear order, 15 meV per spin below this order. That gain is 72.7% of the cooled state's energy. In that state the Cu–Co pairs at 3.38 Å that are opposed in this order have a mean cosine of +0.33, and the Cu–Cu pairs at 5.79 Å that are parallel in this order have a mean cosine of −1.00. That is for the averaged couplings. With those that were calculated, a small turn lowers this order's energy markedly, so a canted state or another order may lie lower.", "In a classical Monte Carlo (UppASD) the cooled state orders at 181 K, against 264 K in mean field. Since that state isn't the collinear order that was calculated, neither of its temperatures is given as a value. Couplings from small turns may not hold so far from the calculated order, so they suggest only that turning some spins would lower it.", "The response is on a k-mesh of 64 points, with a smearing of 0.05 eV.", "With the same couplings, quantum spins that all had one S would have mean-field and Curie–Weiss temperatures (S + 1)/S times as large as these classical ones. But the model's moments differ in size, and if the real spins do too, no such factor holds.", "On Cu, r²SCAN's magnons are probably too high, as Sr₂CuO₂Cl₂'s are by nearly half.", "The remaining notes are on the crystal's structure and ground state.", "The magnetic order is undecided, since the lowest states are too close to rank with confidence.", "The gap depends on the order: in r²SCAN+U and on the same k-points, another state, with a net moment of 1.0 μB per formula unit, has a gap that is 0.22 eV narrower."]}, "run_times": {"this_property": ["r²SCAN single point (56 atoms, 36 k-points, spin-polarised, light settings): 1.7 min on 16 vCPUs (AMD EPYC).", "r²SCAN single point with exchange couplings (56 atoms, 64 k-points, spin-polarised): 7.8 min on 60 vCPUs (Intel Xeon).", "UppASD, classical Heisenberg Monte Carlo temperature scan with the model's ground state (16 spins and 2,688 couplings per cell, supercells of some thousands of spins): 4.0 min on 2 vCPUs (AMD EPYC).", "Together these used 8.4 vCPU-hours."]}}